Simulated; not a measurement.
{"series": "Sc(CH3NCH2)(N(CH3)2)* → Sc(N(CH3)2)* + CH3NCH2*, on the clean faces of conductors", "what_changes": "the face", "about": "These values are gathered from the members' own records, and the series may have further members that aren't given here. A pair of members is compared in the methods that have both. The methods disagree on it if two put it in opposite orders, each by more than any stated margin, and it's otherwise too close to tell if one is within that margin. Signs are counted likewise. A percentage is null where the mean size is within the margin. Agreement between methods doesn't show that they're right.", "quantities": [{"quantity": "the reaction's energy, in eV", "methods_and_checks": ["Plane-wave PAW DFT. rev-vdW-DF2 made the structures and vibrations, from starts that learned potentials proposed, and r²SCAN+rVV10, optB88-vdW and RPBE are single points on those structures. optB88-vdW is close kin to rev-vdW-DF2, so their agreement shows little, and RPBE has no dispersion, so it binds large fragments too weakly. A star marks what is adsorbed. Each fragment is alone in its cell on a clean face, where a film that grows is crowded and rough. Energies are electronic, with no zero-point energy unless they say so. Against 9 binding energies of H, O and small molecules on Ru, Rh and Ir, derived from measurements, the mean absolute error was 0.33 eV (29% of the mean size) in rev-vdW-DF2, 0.49 (43%) in r²SCAN+rVV10, 0.33 (29%) in optB88-vdW and 0.29 (25%) in RPBE. In rev-vdW-DF2, all of them were too strong. RPBE's error is mostly that of NH₃ and two alkanes, which it binds too weakly or not at all. In rev-vdW-DF2, 7 differences between them of over 0.2 eV (0.61 on average) were 25% off, and 100% had the right sign. So rev-vdW-DF2 missed our pass mark (0.2 eV and 25%, with differences under 50% off and 85% right in sign). Trends between faces are barely tested. No measured case had a halogen, a precursor or a large ligand, or was on Mo or a compound. In all 26 whole reactions that were checked against tabulated enthalpies (of metal halides, carbonyls and RuO₄), all four methods put the way from the gaseous precursor to the film too far uphill, by a mean 1.6 to 1.9 eV a molecule (47% to 57% of the mean size). Their spread doesn't show this error, and how it's shared among the steps is unknown."], "members": [{"member": "Al₃Sc(111)", "rev-vdW-DF2": 0.2, "r²SCAN+rVV10": 0.15, "optB88-vdW": 0.24, "RPBE": 0.24}, {"member": "ScSi(010)", "rev-vdW-DF2": 1.66, "r²SCAN+rVV10": 1.78, "optB88-vdW": 1.68, "RPBE": 1.43}], "agreement": {"margin": 0.05, "all methods but RPBE": {"on_each_member's_sign": {"agree": 2, "disagree": 0}, "on_each_pair's_order": {"agree": 1, "disagree": 0}}, "all methods": {"on_each_member's_sign": {"agree": 2, "disagree": 0}, "on_each_pair's_order": {"agree": 1, "disagree": 0}}, "r²SCAN+rVV10 against rev-vdW-DF2": {"on_each_member's_sign": {"agree": 2, "disagree": 0}, "on_each_pair's_order": {"agree": 1, "disagree": 0}, "mean_difference": 0.035, "mean_absolute_difference_as_percent_of_the_mean_size": 9.1, "mean_absolute_difference_in_changes_between_members_as_percent_of_their_mean_size": 11.6}, "optB88-vdW against rev-vdW-DF2": {"on_each_member's_sign": {"agree": 2, "disagree": 0}, "on_each_pair's_order": {"agree": 1, "disagree": 0}, "mean_difference": 0.03, "mean_absolute_difference_as_percent_of_the_mean_size": 3.2, "mean_absolute_difference_in_changes_between_members_as_percent_of_their_mean_size": 1.4}, "RPBE against rev-vdW-DF2": {"on_each_member's_sign": {"agree": 2, "disagree": 0}, "on_each_pair's_order": {"agree": 1, "disagree": 0}, "mean_difference": -0.095, "mean_absolute_difference_as_percent_of_the_mean_size": 14.5, "mean_absolute_difference_in_changes_between_members_as_percent_of_their_mean_size": 18.5}}}, {"quantity": "the barrier, as the rise from the reactants to the highest of them, the top and the products, in eV", "methods_and_checks": ["Plane-wave PAW DFT. rev-vdW-DF2 made the structures and vibrations, from starts that learned potentials proposed, and r²SCAN+rVV10, optB88-vdW and RPBE are single points on those structures. optB88-vdW is close kin to rev-vdW-DF2, so their agreement shows little, and RPBE has no dispersion, so it binds large fragments too weakly. A star marks what is adsorbed. Each fragment is alone in its cell on a clean face, where a film that grows is crowded and rough. Energies are electronic, with no zero-point energy unless they say so. Against 15 barriers of small molecules on Ru, Rh, Ir and NiAl, derived from measurements (three are those of functionals that match molecular beams, one of them RPBE), the mean absolute error was 0.41 eV (46% of the mean size) in rev-vdW-DF2, 0.50 (55%) in r²SCAN+rVV10, 0.35 (39%) in optB88-vdW and 0.16 (18%) in RPBE. On average rev-vdW-DF2 put the 7 from the gas 0.56 eV (77%) too low, the 5 splittings on the surface 0.29 eV (31%) too low and the 3 recombinations 0.28 eV (22%) too high. In rev-vdW-DF2, 29 differences between them of over 0.2 eV (0.87 on average) were 58% off, and 86% had the right sign. So rev-vdW-DF2 missed our pass mark (0.2 eV and 25%, with differences under 50% off and 85% right in sign). RPBE met it. Trends between faces are barely tested. No measured case had a halogen, a precursor or a large ligand, or was on Mo or a silicide. In all 26 whole reactions that were checked against tabulated enthalpies (of metal halides, carbonyls and RuO₄), all four methods put the way from the gaseous precursor to the film too far uphill, by a mean 1.6 to 1.9 eV a molecule (47% to 57% of the mean size). Their spread doesn't show this error, and how it's shared among the steps is unknown."], "members": [{"member": "Al₃Sc(111)", "rev-vdW-DF2": 1.0, "r²SCAN+rVV10": 1.1, "optB88-vdW": 1.0, "RPBE": 1.03}, {"member": "ScSi(010)", "rev-vdW-DF2": 2.06, "r²SCAN+rVV10": 2.24, "optB88-vdW": 2.04, "RPBE": 2.05}], "agreement": {"margin": 0.05, "all methods but RPBE": {"on_each_member's_sign": {"agree": 2, "disagree": 0}, "on_each_pair's_order": {"agree": 1, "disagree": 0}}, "all methods": {"on_each_member's_sign": {"agree": 2, "disagree": 0}, "on_each_pair's_order": {"agree": 1, "disagree": 0}}, "r²SCAN+rVV10 against rev-vdW-DF2": {"on_each_member's_sign": {"agree": 2, "disagree": 0}, "on_each_pair's_order": {"agree": 1, "disagree": 0}, "mean_difference": 0.14, "mean_absolute_difference_as_percent_of_the_mean_size": 9.2, "mean_absolute_difference_in_changes_between_members_as_percent_of_their_mean_size": 7.5}, "optB88-vdW against rev-vdW-DF2": {"on_each_member's_sign": {"agree": 2, "disagree": 0}, "on_each_pair's_order": {"agree": 1, "disagree": 0}, "mean_difference": -0.01, "mean_absolute_difference_as_percent_of_the_mean_size": 0.7, "mean_absolute_difference_in_changes_between_members_as_percent_of_their_mean_size": 1.9}, "RPBE against rev-vdW-DF2": {"on_each_member's_sign": {"agree": 2, "disagree": 0}, "on_each_pair's_order": {"agree": 1, "disagree": 0}, "mean_difference": 0.01, "mean_absolute_difference_as_percent_of_the_mean_size": 1.3, "mean_absolute_difference_in_changes_between_members_as_percent_of_their_mean_size": 3.8}}}]}